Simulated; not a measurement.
{"formula": "Ca4AsI5", "space_group": "C2/m", "property": "band gap", "method": {"name": "HSE06, without phonons or spin–orbit coupling, but for the values that name the coupling", "program": "dft", "known_error": "In our tests on 150 semiconductors to which it gave 1 to 4 eV, HSE06 missed the measured gap by 0.3 eV on average, and was up to about 1 eV too narrow in ionic ones."}, "notes": ["The change that spin–orbit coupling makes to the gap is from HSE06 made self-consistent with it.", "Coordinates of k are in the reciprocal axes of the conventional cell."], "structure": {"cell": {"a": 19.235, "b": 4.385, "c": 8.723, "beta": 103.72}, "sites": [["Ca", "4i", 0.1551, 0, 0.0865], ["Ca", "4i", 0.4978, 0, 0.7738], ["As", "2a", 0, 0, 0], ["I", "2c", 0, 0, 0.5], ["I", "4i", 0.3302, 0, 0.1672], ["I", "4i", 0.3307, 0, 0.6575]], "relaxed_in": "r²SCAN+rVV10", "starting_structure": "a calculated one from the Alexandria database"}, "values": {"band_gap_eV": 2.72, "gap_type": "indirect", "valence_top_at": "Γ", "conduction_bottom_at": "zone-boundary point k = (0.5, 0.5, 0)", "least_direct_gap_eV": 2.77, "least_direct_gap_at": "zone-boundary point k = (1, 0, 0)", "band_gap_with_spin_orbit_eV": 2.68, "least_direct_gap_with_spin_orbit_eV": 2.73}, "ground_state": {"method": "r²SCAN+rVV10", "program": "dft", "energy_above_hull_meV_per_atom": 8, "band_gap_eV": 2.25, "band_gap_with_spin_orbit_eV": 2.21, "magnetic_order": "none"}, "run_times": {"this_property": ["HSE06 single point with band energies, 2 runs (10 atoms): 10 s (15 k-points, bands at 2 k-points) and 14 s (36 k-points, bands at 5 k-points) on 16 vCPUs (AMD EPYC).", "HSE06+SOC single point with band energies (10 atoms, 15 k-points, bands at 2 k-points): 53 s on 32 vCPUs (Intel Xeon).", "Together these used 35 vCPU-minutes."]}}